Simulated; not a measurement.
{"formula": "Sc2CoNi", "space_group": "P4/mmm", "property": "plasma frequency and Fermi velocity", "method": {"name": "r²SCAN", "program": "The DFT code and BoltzTraP2 26.3.1", "known_error": "In our tests on 28 metals, its plasma frequencies missed the measured ones by 13% in the median and were mostly too high, most of all in the magnets Fe and FeSn, at 1.7 and 2.6 times the measured."}, "notes": ["BoltzTraP2 interpolated the bands from 726 irreducible k-points. The sums over the Fermi surface are at 300 K, without spin–orbit coupling. The plasma frequency is Drude's, unscreened. All electrons are taken to have one mean free path λ, which isn't calculated. Correlations that make electrons heavier are left out.", "These are the figures of the magnetic order that is given, and can change much with that order.", "The remaining notes are on the crystal's structure and ground state.", "r²SCAN can give a metal moments that are too large, or that the real one lacks, and can choose the wrong order."], "values": {"plasma_frequency_eV": 5.3, "rms_fermi_velocity_1e5_m_per_s": 6.23, "resistivity_times_mean_free_path_1e-16_ohm_m2": 11.2, "lowest_plasma_frequency_eV": 4.91, "highest_plasma_frequency_eV": 5.48, "resistivity_times_mean_free_path_along_best_axis_1e-16_ohm_m2": 10.2, "resistivity_times_mean_free_path_along_worst_axis_1e-16_ohm_m2": 13.8, "spin_polarisation_of_current_percent": 47}, "structure": {"cell": {"a": 3.158, "c": 6.25}, "sites": [["Sc", "2g", 0, 0, 0.2473], ["Co", "1c", 0.5, 0.5, 0], ["Ni", "1d", 0.5, 0.5, 0.5]], "relaxed_in": "r²SCAN", "starting_structure": "a calculated one from the Alexandria database"}, "ground_state": {"method": "r²SCAN", "program": "dft", "energy_above_hull_meV_per_atom": 0, "magnetic_order": "ferromagnetic"}, "notes_on_the_results": {"notes": ["The plasma frequency is 5.48 eV in the ab plane and 4.91 along c, with a root mean square of 5.30.", "The resistivity times λ is 10.2 × 10⁻¹⁶ Ω m² in the ab plane and 13.8 along c, with a harmonic mean of 11.2.", "The mean plasma frequency is 4.54 eV for the majority spin and 2.74 eV for the minority spin, which add in squares. In these sums the two spins have 0.29 and 0.15 states per eV and atom, with root-mean-square velocities of 6.55 and 5.54 × 10⁵ m/s. With one relaxation time, the current's spin polarisation is 47%, in favour of the majority spin."]}, "run_times": {"this_property": ["r²SCAN single point with band energies, 5 runs (4 atoms, 3,388 k-points, spin-polarised): from 15 s (bands at 126 k-points) to 22 s (bands at 726 k-points) on 16 vCPUs (AMD EPYC), summing to 84 s.", "BoltzTraP2, band interpolation and Boltzmann transport, 3 runs (4 atoms): from 20 s (8 bands, 126 irreducible k-points) to 21 s (7 bands, 726 irreducible k-points) on 4 vCPUs (AMD EPYC), summing to 61 s.", "Together these used 26 vCPU-minutes."]}}